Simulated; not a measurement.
{"formula": "Mg10PtBi4", "space_group": "I4/m", "property": "band gap", "method": {"name": "HSE06, without phonons or spin–orbit coupling, but for the values that name the coupling", "program": "dft", "known_error": "In our tests on nine compounds of Pd, Pt or Ir without moments, none an oxide, fluoride or chloride, HSE06 missed the measured gap by 0.3 eV on average, either way."}, "notes": ["HSE06's band edges were sought on its k-mesh, at points where the ground state's bands lie at or near their edges, and where its own levels pointed to a narrower gap. So a place that symmetry doesn't fix is usually taken from those bands, and is only rough.", "The change that spin–orbit coupling makes to the gap is from HSE06 made self-consistent with it.", "Coordinates of k are in the reciprocal axes of the conventional cell.", "The remaining notes are on the crystal's structure and ground state.", "The ground state's two gaps alone don't show whether spin–orbit coupling has inverted the bands."], "caution": "Some of these results are doubtful; see the notes after them.", "structure": {"cell": {"a": 10.773, "c": 6.84}, "sites": [["Mg", "4d", 0, 0.5, 0.25], ["Mg", "16i", 0.0894, 0.1776, 0.2209], ["Pt", "2a", 0, 0, 0], ["Bi", "8h", 0.1989, 0.4014, 0]], "relaxed_in": "r²SCAN+rVV10", "starting_structure": "a calculated one from the Alexandria database"}, "values": {"band_gap_eV": 0.61, "gap_type": "indirect", "valence_top_at": "near k = (0.42, 0.08, 0.27)", "conduction_bottom_at": "Γ", "least_direct_gap_eV": 0.65, "least_direct_gap_at": "Γ", "band_gap_with_spin_orbit_eV": 0.18, "gap_type_with_spin_orbit": "direct, or nearly so", "least_direct_gap_with_spin_orbit_eV": 0.18}, "ground_state": {"method": "r²SCAN+rVV10", "program": "dft", "energy_above_hull_meV_per_atom": 0, "band_gap_eV": 0.54, "band_gap_with_spin_orbit_eV": 0.18, "magnetic_order": "none"}, "notes_on_the_results": {"notes": ["In so narrow a gap the coupling may have inverted the bands, which this calculation doesn't check."]}, "run_times": {"this_property": ["HSE06 single point with band energies, 2 runs (15 atoms, bands at 7 k-points): 19 s (45 k-points) and 25 s (3×3×3 k-mesh) on 16 vCPUs (AMD EPYC).", "HSE06+SOC single point with band energies, 3 runs (15 atoms, 3×3×3 k-mesh): from 62 s (bands at 1 k-point) to 1.9 min (bands at 3 k-points) on 32 vCPUs (AMD EPYC), summing to 4.7 min.", "Together these used 2.7 vCPU-hours."]}}